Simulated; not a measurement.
{"formula": "LuNbB4", "space_group": "P6/mmm", "property": "Bader charges", "method": {"name": "r²SCAN, with Bader's analysis of the density", "program": "our DFT code", "known_error": "In our tests on over 100 crystals, our DFT code's and VASP's mean charges of an element differed by 0.01 e in the median, and by about 0.3 e at most, in perchlorates, where our DFT code's match a calculation with all the electrons."}, "notes": ["A Bader charge is not an oxidation state: in a salt it's usually smaller, and in an alloy it also counts how the atoms share the space.", "Our own script averages the atoms' charges, and gives any maximum of the density on a bond between two like atoms of a non-metal or metalloid to those atoms.", "Electrons between the atoms, as in an electride, count as an atom's unless the density has a maximum there."], "values": {"mean_charges_e": {"Lu": 1.48, "Nb": 1.48, "B": -0.74}, "mean_basin_volumes_Å3": {"Lu": 12.2, "Nb": 11.6, "B": 9.0}}, "structure": {"cell": {"a": 3.127, "c": 7.068}, "sites": [["Lu", "1a", 0, 0, 0], ["Nb", "1b", 0, 0, 0.5], ["B", "4h", "1/3", "2/3", 0.263]], "relaxed_in": "r²SCAN", "starting_structure": "a calculated one, made by putting other elements into a structure from the Materials Project or the Crystallography Open Database and relaxing it with the learned potential PET-OMat"}, "ground_state": {"method": "r²SCAN", "program": "our DFT code", "energy_above_hull_meV_per_atom": 0, "magnetic_order": "none"}, "run_times": {"this_property": ["Our DFT code, r²SCAN single point with Bader charges (6 atoms, 1,792 k-points): 15 s on 4 vCPUs (Intel Xeon)."]}}